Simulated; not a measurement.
{"material": "amorphous SiO₂/largely crystalline HfO₂ with an oxide layer of 50% Ca and 50% Mg, at 10.9×10¹⁴ cations/cm²", "family": "thinner and thicker dipole layers between amorphous silica and largely crystalline hafnia", "design": {"dopant": "Ca", "codopant": "Mg", "share": 50, "cations": 12}, "added_cations_1e14_per_cm2": {"Ca": 5.44, "Mg": 5.44}, "method": "Learned potentials made this structure. NEP89 quenched the two films, and PET-MAD relaxed them, and then, with every mass set to 25 u, melted the middle of the stack at 5000 K, held it at 3200 K for 4.5 ps, cooled it to 1400 K in 9 ps and then to 100 K, and relaxed it. r²SCAN at 500 eV (PAW, Γ point, dipole correction) then relaxed it for up to 12 steps, towards 0.12 eV/Å. Atoms tagged 0 stayed where the potentials put them, and those tagged 2 moved as one body. The undoped stacks' and crystalline oxides' values were calculated beforehand in the DFT code, with the same PAW files. A threshold shift is the vacuum step of a blank, which is the same stack with a layer of HfO₂, less this stack's. The blank's layer has as many cations as this one. What HSE06 adds to the blank is taken from a blank with eight. No cell was tested for whether bonds still join the silica to the hafnia.", "check_against_measurements": "At this dose the method failed its check. With La, Al and Y, mean shifts from the blank were 0.37 V off, where predicting no shift gives 0.29, though the three came out in the measured order. From the stack with no layer, which wasn't the check's zero, they were 0.20 V off. The measured values were interpolated or scaled from other doses, and the other elements and quantities are unchecked at this one. No measured shift was compared for Ca. Measured with Mg alone, in other stacks: −0.2 V (Ritzenthaler et al., ICICDT 2015) and −0.5 V (Sato et al., VLSI Symposium 2008), both at unknown doses.", "limits": "There is no silicon channel, gate metal or fixed charge, and the layer was put at the interface by hand. The potentials have no explicit long-range electrostatics. PET-MAD's energies favour large dipoles more than r²SCAN's do, so it probably exaggerates differences between layers. The slab's free faces can set its gap. The melt's height is fixed by an assumed volume for each oxide, which the added thickness mostly repeats.", "note": "This is one small glass. Its step scatters from glass to glass by 0.6 to 1.2 V, depending on the layer, so only the mean of many is a prediction. A state's shares are as the DFT code divides it among the atoms, and another division would give other shares.", "zero_of_the_shifts": "The blank only adds HfO₂ to HfO₂, which should shift nothing, yet its vacuum step lies 0.41 ± 0.05 V from that of the stack with no layer, for an unknown cause. So the zero of these shifts is unsure by about that much, and those from the blank were mostly more negative than the measured ones.", "threshold_shift_of_all_cells_V": {"mean": -1.0, "standard_error": 0.08, "cells": 127, "mean_from_the_stack_with_no_layer": -0.579}, "r2SCAN": {"vacuum_step_hafnia_less_silica_eV": 0.3, "slab_gap_eV": 3.543, "highest_filled_state_shares": {"O": 0.96, "Si": 0.0, "Hf": 0.04, "Mg": 0.0, "Ca": 0.0}, "lowest_empty_state_shares": {"O": 0.62, "Si": 0.12, "Hf": 0.09, "Mg": 0.07, "Ca": 0.1}, "threshold_shift_V": -2.282, "largest_force_left_eV_per_angstrom": 0.059, "dopants": {"Ca": {"effective_coordination_number": 4.72, "oxygen_bond_angstrom": 2.33, "share_of_its_oxygens_on_Si": 0.66, "share_of_its_oxygens_on_Hf": 0.31}, "Mg": {"effective_coordination_number": 4.11, "oxygen_bond_angstrom": 1.983, "share_of_its_oxygens_on_Si": 0.58, "share_of_its_oxygens_on_Hf": 0.37}}, "Si_O_Si_bridges": 41, "oxygens_on_one_Si": 14, "O_O_bonds": 0}, "structure_from_the_learned_potentials": {"cell_angstrom": [10.5, 10.5, 29.0], "elements": "O O O O Si O Si O O O O O Si O O Si Si Si O Si Si O O O Si O Si O O Si O O O Si O O O O O Si Si O O Si O O O O O Si Si O O O O O O Si Si O Si O O O Si Si O O Si O O Si O O Hf Hf O O O O O O O O O Hf Hf O Hf O Hf Hf Hf Hf O O Hf O Hf O O O O O O O O Hf Hf O Hf Hf Hf O O O Hf O O O O O O Hf O Hf O O O O O O Hf Hf O O O Hf O O O O Hf Hf O O O Mg Ca O Mg Ca O Mg Mg O O Ca Ca Ca Mg O O O Mg O Ca O", "tags": "101100001101111010111001000011101101111100010001011101000000111001010010112112121122211212111222212212111212222211222221211211111212212111122212111111111111111111111111", "positions_angstrom": [[2.167, 7.576, 10.217], [8.443, 6.073, 7.696], [8.81, 5.933, 10.528], [0.437, 8.652, 12.264], [9.724, 2.888, 8.177], [2.887, 0.908, 7.882], [4.263, 3.494, 6.849], [10.034, 6.24, 5.686], [0.55, 9.464, 10.001], [3.785, 1.226, 13.308], [4.219, 4.968, 6.183], [7.296, 4.274, 9.238], [3.795, 1.673, 8.986], [4.78, 7.838, 10.516], [1.658, 5.208, 12.657], [7.697, 0.242, 5.707], [3.064, 2.079, 12.126], [8.454, 5.959, 6.063], [8.96, 0.785, 11.76], [3.243, 5.153, 12.343], [5.352, 8.622, 11.922], [3.634, 6.554, 8.044], [2.22, 6.694, 5.88], [3.779, 3.598, 12.321], [1.938, 1.7, 6.795], [7.77, 4.581, 5.472], [6.352, 8.117, 5.966], [4.83, 7.526, 5.822], [8.996, 3.359, 11.538], [6.011, 0.535, 10.294], [1.517, 1.996, 12.0], [3.028, 2.708, 6.093], [8.905, 8.707, 8.863], [8.585, 5.185, 9.057], [8.655, 2.882, 6.99], [9.148, 1.874, 9.328], [6.897, 8.245, 12.27], [4.548, 8.631, 13.332], [3.677, 1.832, 10.576], [8.514, 1.989, 10.807], [7.491, 9.409, 8.35], [9.236, 10.458, 5.263], [0.541, 7.594, 7.781], [0.24, 9.193, 13.853], [6.641, 9.567, 5.234], [3.904, 3.24, 8.442], [10.012, 4.357, 8.812], [7.074, 9.911, 9.808], [6.643, 8.289, 7.549], [3.59, 6.918, 9.777], [8.54, 4.938, 11.854], [5.419, 10.284, 11.579], [7.672, 0.173, 7.341], [9.449, 8.335, 14.302], [0.144, 10.117, 7.548], [0.609, 8.67, 5.38], [5.844, 3.1, 6.678], [0.024, 8.908, 8.629], [0.727, 7.261, 6.18], [7.322, 1.73, 5.155], [0.425, 4.881, 13.726], [4.155, 5.947, 13.375], [3.642, 5.53, 10.691], [1.306, 0.767, 5.623], [0.179, 10.134, 5.918], [1.602, 8.854, 11.096], [0.671, 2.4, 7.596], [9.554, 5.467, 13.008], [3.73, 6.478, 6.447], [7.495, 7.1, 5.42], [5.207, 0.855, 8.937], [7.357, 3.101, 6.061], [10.117, 5.245, 20.207], [5.662, 1.054, 17.735], [7.415, 7.094, 23.417], [1.1, 3.602, 19.708], [10.103, 8.731, 20.098], [8.563, 1.845, 23.845], [2.227, 5.303, 19.705], [8.889, 3.596, 22.032], [2.393, 3.437, 17.814], [8.399, 1.743, 16.691], [3.312, 5.341, 23.843], [0.915, 3.592, 21.839], [0.876, 8.844, 23.798], [1.371, 0.159, 19.696], [8.667, 8.531, 18.628], [8.564, 8.843, 23.845], [9.15, 1.648, 18.579], [6.164, 3.597, 21.832], [3.685, 8.512, 18.468], [6.659, 2.968, 17.04], [0.97, 6.998, 19.637], [7.415, 3.595, 23.419], [3.318, 8.848, 23.842], [6.122, 8.846, 23.786], [4.754, 8.847, 22.312], [2.104, 8.716, 19.777], [10.006, 8.845, 22.323], [3.318, 1.845, 23.841], [1.664, 8.891, 14.566], [3.634, 3.595, 22.024], [10.053, 6.772, 18.168], [7.038, 10.183, 14.939], [10.228, 3.638, 18.136], [3.639, 7.095, 22.032], [4.72, 6.65, 18.727], [4.754, 1.847, 22.312], [7.418, 0.093, 23.418], [0.874, 1.846, 23.8], [10.006, 1.846, 22.324], [2.168, 3.593, 23.422], [6.113, 0.047, 19.662], [2.25, 7.065, 17.814], [8.887, 7.098, 22.027], [6.118, 5.346, 23.789], [2.168, 7.095, 23.423], [6.165, 7.093, 21.83], [0.917, 7.098, 21.838], [7.335, 4.964, 16.961], [3.638, 0.098, 22.025], [4.484, 5.79, 16.243], [6.156, 2.902, 15.154], [2.173, 0.094, 23.424], [10.293, 1.912, 20.255], [6.179, 6.838, 17.268], [9.3, 9.099, 16.926], [2.339, 1.968, 19.957], [4.471, 8.569, 16.578], [0.87, 5.349, 23.79], [4.996, 1.661, 20.159], [8.56, 5.348, 23.842], [4.752, 5.344, 22.314], [3.492, 5.272, 17.879], [6.122, 1.848, 23.786], [6.631, 8.868, 18.026], [7.794, 3.218, 18.907], [8.701, 5.039, 18.647], [4.866, 9.076, 20.085], [8.891, 0.095, 22.032], [0.916, 0.094, 21.843], [6.166, 0.094, 21.832], [3.85, 1.992, 18.557], [10.002, 5.348, 22.318], [7.606, 6.72, 18.826], [10.316, 0.246, 14.166], [2.728, 9.77, 11.616], [10.397, 1.76, 12.906], [0.454, 7.502, 16.186], [0.174, 3.31, 14.041], [7.478, 8.375, 14.207], [6.054, 5.01, 14.372], [6.802, 1.888, 10.816], [4.39, 7.355, 14.869], [3.067, 9.902, 13.496], [0.334, 0.637, 18.094], [0.739, 5.484, 15.199], [5.606, 4.077, 10.558], [0.726, 3.33, 16.185], [6.048, 1.238, 13.654], [5.94, 9.932, 16.526], [4.932, 3.679, 18.01], [8.102, 0.064, 19.322], [6.998, 4.848, 12.281], [8.886, 0.052, 15.644], [6.482, 7.146, 15.286], [8.8, 8.96, 11.3], [3.113, 0.079, 18.344]]}, "structure_after_r2SCAN": {"cell_angstrom": [10.5, 10.5, 29.0], "elements": "O O O O Si O Si O O O O O Si O O Si Si Si O Si Si O O O Si O Si O O Si O O O Si O O O O O Si Si O O Si O O O O O Si Si O O O O O O Si Si O Si O O O Si Si O O Si O O Si O O Hf Hf O O O O O O O O O Hf Hf O Hf O Hf Hf Hf Hf O O Hf O Hf O O O O O O O O Hf Hf O Hf Hf Hf O O O Hf O O O O O O Hf O Hf O O O O O O Hf Hf O O O Hf O O O O Hf Hf O O O Mg Ca O Mg Ca O Mg Mg O O Ca Ca Ca Mg O O O Mg O Ca O", "tags": "101100001101111010111001000011101101111100010001011101000000111001010010112112121122211212111222212212111212222211222221211211111212212111122212111111111111111111111111", "positions_angstrom": [[2.112, 7.479, 10.149], [8.443, 6.073, 7.696], [8.775, 5.919, 10.514], [0.412, 8.485, 12.12], [9.724, 2.888, 8.177], [2.887, 0.908, 7.882], [4.263, 3.494, 6.849], [10.034, 6.24, 5.686], [0.631, 9.498, 9.943], [3.674, 1.122, 13.28], [4.219, 4.968, 6.183], [7.277, 4.262, 9.187], [3.83, 1.655, 8.952], [4.712, 7.772, 10.446], [1.546, 5.038, 12.496], [7.697, 0.242, 5.707], [3.034, 1.968, 12.052], [8.454, 5.959, 6.063], [8.902, 0.724, 11.679], [3.135, 5.038, 12.218], [5.283, 8.548, 11.837], [3.634, 6.554, 8.044], [2.22, 6.694, 5.88], [3.713, 3.496, 12.254], [1.938, 1.7, 6.795], [7.77, 4.581, 5.472], [6.352, 8.117, 5.966], [4.83, 7.526, 5.822], [8.912, 3.334, 11.439], [5.957, 0.498, 10.245], [1.507, 1.866, 11.77], [3.028, 2.708, 6.093], [8.909, 8.711, 8.867], [8.572, 5.172, 9.047], [8.655, 2.882, 6.99], [9.131, 1.849, 9.29], [6.82, 8.129, 12.116], [4.534, 8.558, 13.269], [3.789, 1.726, 10.552], [8.457, 1.948, 10.751], [7.491, 9.409, 8.35], [9.236, 10.458, 5.263], [0.541, 7.594, 7.781], [0.196, 9.004, 13.7], [6.641, 9.567, 5.234], [3.904, 3.24, 8.442], [10.012, 4.357, 8.812], [7.051, 9.888, 9.798], [6.643, 8.289, 7.549], [3.541, 6.84, 9.731], [8.476, 4.891, 11.81], [5.352, 10.213, 11.501], [7.672, 0.173, 7.341], [9.329, 8.219, 14.017], [0.144, 10.117, 7.548], [0.609, 8.67, 5.38], [5.844, 3.1, 6.678], [0.024, 8.908, 8.629], [0.727, 7.261, 6.18], [7.322, 1.73, 5.155], [0.362, 4.668, 13.61], [4.03, 5.88, 13.211], [3.572, 5.424, 10.59], [1.306, 0.767, 5.623], [0.179, 10.134, 5.918], [1.604, 8.764, 11.027], [0.671, 2.4, 7.596], [9.485, 5.344, 12.992], [3.73, 6.478, 6.447], [7.495, 7.1, 5.42], [5.228, 0.822, 8.837], [7.357, 3.101, 6.061], [10.056, 4.999, 19.91], [5.59, 0.824, 17.447], [7.36, 6.847, 23.114], [1.034, 3.362, 19.422], [10.025, 8.51, 19.794], [8.508, 1.597, 23.542], [2.148, 5.066, 19.409], [8.834, 3.348, 21.729], [2.299, 3.178, 17.55], [8.347, 1.547, 16.408], [3.258, 5.093, 23.54], [0.86, 3.344, 21.536], [0.821, 8.596, 23.495], [1.278, -0.049, 19.387], [8.595, 8.287, 18.343], [8.509, 8.595, 23.542], [9.065, 1.424, 18.304], [6.109, 3.349, 21.53], [3.566, 8.288, 18.202], [6.573, 2.735, 16.813], [0.886, 6.766, 19.358], [7.36, 3.347, 23.116], [3.264, 8.6, 23.539], [6.068, 8.598, 23.484], [4.7, 8.599, 22.009], [2.002, 8.496, 19.498], [9.952, 8.597, 22.02], [3.263, 1.597, 23.538], [1.59, 8.645, 14.435], [3.579, 3.347, 21.721], [9.947, 6.539, 17.904], [6.984, 10.003, 14.728], [10.14, 3.403, 17.865], [3.584, 6.848, 21.729], [4.602, 6.406, 18.465], [4.699, 1.599, 22.009], [7.363, -0.154, 23.116], [0.819, 1.598, 23.497], [9.951, 1.598, 22.021], [2.113, 3.346, 23.119], [6.049, -0.191, 19.392], [2.144, 6.833, 17.542], [8.832, 6.85, 21.724], [6.063, 5.098, 23.486], [2.113, 6.847, 23.12], [6.11, 6.846, 21.528], [0.862, 6.85, 21.535], [7.236, 4.74, 16.72], [3.583, -0.15, 21.722], [4.393, 5.577, 15.99], [6.083, 2.729, 14.925], [2.118, -0.153, 23.121], [10.238, 1.64, 19.951], [6.107, 6.585, 17.089], [9.262, 8.861, 16.656], [2.278, 1.728, 19.694], [4.318, 8.426, 16.325], [0.816, 5.101, 23.488], [4.933, 1.416, 19.865], [8.506, 5.1, 23.539], [4.697, 5.097, 22.011], [3.375, 5.028, 17.595], [6.067, 1.6, 23.483], [6.57, 8.601, 17.733], [7.713, 2.975, 18.646], [8.629, 4.803, 18.378], [4.793, 8.848, 19.769], [8.836, -0.153, 21.73], [0.862, -0.154, 21.54], [6.111, -0.154, 21.529], [3.768, 1.747, 18.29], [9.947, 5.1, 22.015], [7.533, 6.473, 18.613], [10.358, 0.073, 14.009], [2.728, 9.646, 11.605], [10.425, 1.548, 12.729], [0.391, 7.22, 15.97], [0.092, 3.093, 13.834], [7.369, 8.186, 14.05], [5.922, 4.848, 14.255], [6.751, 1.847, 10.768], [4.285, 7.198, 14.718], [3.013, 9.763, 13.497], [0.29, 0.507, 17.742], [0.733, 5.185, 15.088], [5.585, 4.044, 10.516], [0.635, 2.867, 15.978], [5.994, 1.068, 13.512], [5.85, 9.686, 16.274], [4.834, 3.446, 17.726], [8.034, -0.18, 19.011], [6.923, 4.824, 12.192], [8.831, -0.156, 15.424], [6.39, 6.971, 15.123], [8.742, 8.855, 11.301], [3.008, -0.147, 18.054]]}, "run_times": ["melt and quench of 2 cells with the learned potential PET-MAD, 64 runs (168 atoms): 3,122 to 6,261 s each on 4 vCPUs (AMD EPYC, Intel Xeon).", "r²SCAN relaxation, 127 runs (168 atoms): 114 to 1,164 s each on 16 vCPUs (AMD EPYC, Intel Xeon).", "HSE06 single point, 4 runs (168 atoms): 612 to 856 s each on 16 vCPUs (AMD EPYC, Intel Xeon)."]}